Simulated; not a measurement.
{"formula": "RbMgUBr6", "space_group": "P-31c", "property": "magnetic ground state among collinear orders", "method": {"name": "r²SCAN+U (U = 1 eV on uranium)", "program": "dft", "known_error": "On oxides and halides of Ce and uranium we have tested it on only two measured magnets, which are too few to give its error."}, "notes": ["The moments are spins alone, and a site's is that within a sphere whose radius is about 0.4 of its atom's shortest bond.", "The values with spin–orbit coupling rest on a further run, with no atom moved and the spins started along c. All the others leave it out. A small change in an actinide's spin doesn't show that the coupling matters little.", "The moments on uranium are the spins alone, without the orbital moment, which opposes the spin and is usually as large or larger. The real moments on uranium, and their order, may be quite different, or they may vanish.", "In our tests on UO₂, CeO₂ and CeF₃, the gap in r²SCAN+U was about 1 to 3 eV too narrow (against the measured gaps in Chen and Kaltsoyannis, J. Phys. Chem. C 126, 11426, 2022; Lukens et al., Chemical Science, 2023; and Itoh et al., Journal of Luminescence, 2009).", "With spin–orbit coupling a gap in r²SCAN+U is usually too narrow, so it needn't be nearer the real one than the gap without."], "caution": "Some of these results are doubtful; see the notes after them.", "structure": {"cell": {"a": 7.306, "c": 14.964}, "sites": [["Rb", "2b", 0, 0, 0], ["Mg", "2c", "1/3", "2/3", 0.25], ["U", "2d", "2/3", "1/3", 0.25], ["Br", "12i", 0.024, 0.3812, 0.1434]], "relaxed_in": "r²SCAN+U (U = 1 eV on uranium)", "starting_structure": "a calculated one from the Alexandria database"}, "values": {"magnetic_order": "ferromagnetic", "kind_of_order_is_decided_in_this_method": false, "net_moment_μB_per_formula_unit": 3.0, "magnetisation_T": 0.1, "site_moments_μB": {"U": 2.79}, "with_spin_orbit": {"sizes_of_spin_moments_μB": {"U": 2.68}, "net_spin_moment_μB_per_formula_unit": 2.9}, "without_it_on_the_same_k_points": {"sizes_of_spin_moments_μB": {"U": 2.79}, "net_spin_moment_μB_per_formula_unit": 3.0}, "list_of_orders": [{"order": "parallel spins", "energy_meV_per_magnetic_atom": 0}, {"order": "spins opposed in none of the U–U pairs at 7.31 Å and half at 8.59 Å", "energy_meV_per_magnetic_atom": 0.0}, {"order": "spins opposed in none of the U–U pairs at 7.31 Å and all at 8.59 Å", "energy_meV_per_magnetic_atom": 0.0}, {"order": "spins opposed in 2/3 of the U–U pairs at 7.31 Å and 1/3 at 8.59 Å", "energy_meV_per_magnetic_atom": 0.1}]}, "ground_state": {"method": "r²SCAN+U", "program": "dft", "energy_above_hull_meV_per_atom": 33}, "notes_on_the_results": {"notes": ["By their coarse meshes of k-points, the list's energies can be several meV off.", "The magnetic order is undecided, since the lowest states are too close to rank with confidence. One of them has opposed spins and no net moment, and the values are for another. The spins lie 7.3 Å or more apart and hardly couple, so they would be paramagnetic at all but the lowest temperatures.", "This is the lowest state found from seven collinear starts. The list's distances and energies, per U, are from rougher runs with fewer k-points, on the structure relaxed from parallel spins. In the rougher runs, an opposed order at +0.2 meV per U has a gap in r²SCAN+U that is 0.05 eV wider than parallel spins'. The list leaves out further states, from +0.1 up.", "The electrons with a U may settle in several states, and this is the lowest that a search found in this cell."]}}